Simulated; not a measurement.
{"formula": "Zr3GaC2", "space_group": "P6_3/mmc", "property": "dilute substitutional solute", "of": {"solute": "O", "on_the_site_of": "C"}, "method": {"name": "r²SCAN supercell, relaxed in a fixed cell and corrected for its strain", "program": "dft", "known_error": "In pure non-magnetic metals, plain r²SCAN missed 22 measured heats of solution by 0.13 eV on average and up to 0.5, 32 changes of volume by 0.6 Å³ and up to 3.8, with transition metals' the worst, and 18 bindings with a vacancy by 0.07 eV and up to 0.2, and all three heats at saturation were 0.3 to 0.7 eV too high; no compound was checked."}, "notes": ["One atom of O took the place of one of C in a supercell of 108 atoms that repeats every 10.0 Å, and the atoms were relaxed in the fixed cell."], "values": {"replaces": "C", "heat_of_solution_from_its_element_eV": -5.19, "chemical_potential_of_the_replaced_atom_for_that_heat_from_its_element_eV": -1.42, "heat_of_solution_at_saturation_eV": 0.59, "change_of_volume_Å3_per_solute_atom": -3.8}, "structure": {"cell": {"a": 3.345, "c": 19.485}, "sites": [["Zr", "2a", 0, 0, 0], ["Zr", "4f", "1/3", "2/3", 0.1333], ["Ga", "2b", 0, 0, 0.25], ["C", "4f", "1/3", "2/3", 0.5726]], "relaxed_in": "r²SCAN", "starting_structure": "a calculated one, made by putting other elements into a structure from the Materials Project or the Crystallography Open Database and relaxing it with the learned potential PET-OMat"}, "ground_state": {"method": "r²SCAN", "program": "dft", "energy_above_hull_meV_per_atom": 0, "magnetic_order": "none"}, "notes_on_the_results": {"notes": ["Its heat of solution on C is −5.19 eV, counted from O₂ molecules, so dissolving it gives off heat. That is for the growth of the host that favours the solute most, with a chemical potential, counted from the element at 0 K, of −1.42 eV for C, in equilibrium with solid ZrGa from the Materials Project, solid Zr₄GaC₃ from OQMD and solid Zr₆GaC₄ from Alexandria. At saturation the heat on C is 0.59 eV, with chemical potentials, counted from the elements at 0 K, of −5.47 eV for O and −1.11 eV for C, in equilibrium with solid ZrGa from the Materials Project, solid Zr₄GaC₃ from OQMD and solid Zr₆C₅O from Alexandria. That heat depends on how stable solid Zr₄GaC₃ and solid Zr₆C₅O really are, for which only a predicted structure was used. The higher the heat at saturation, the less dissolves there. The other elements' sites weren't calculated, and may be cheaper.", "Relaxing moves the nearest atoms: 6 Zr by 0.03 Å outwards on average. The O stays on the site, and as nearest neighbours has 6 Zr at 2.28 to 2.43 Å. By the cell's stress and the host's bulk modulus, each atom of O would shrink the crystal by 3.8 Å³, or 24% of a mean atom's volume. This state has no moments, and no run started with one on the solute.", "No site between the atoms was calculated. The cell was relaxed again after the O had been pushed 0.3 Å off its place, so that no symmetry could hold it. That gained no more than 0.02 eV. A lower form may still have been missed. Zero-point motion and the entropy of vibrations are left out."]}, "run_times": {"this_property": ["Choice of a supercell: 2 s on 16 vCPUs (AMD EPYC).", "r²SCAN single point, 3 runs (12 atoms, 972 k-points): 22 to 37 s each on 4 vCPUs (Intel Xeon), summing to 82 s.", "r²SCAN single point, 2 runs (108 atoms): 1.9 min (18 k-points, spin-polarised) and 2.3 min (108 k-points) on 16 vCPUs (AMD EPYC).", "r²SCAN relaxation in a fixed cell, 3 runs (108 atoms, 18 k-points): from 51 s (4 steps) to 2.5 min (5 steps) on 16 vCPUs (AMD EPYC), summing to 4.3 min.", "Together these used 2.4 vCPU-hours.", "Its runs, timed or not, include those on the perfect crystal, but not any shared ones behind its elements' energies and its competing phases."]}}